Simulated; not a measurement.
{"formula": "C16H32N2O9", "space_group": "C2", "property": "Bader charges", "method": {"name": "r²SCAN+rVV10, with Bader's analysis of the density", "program": "our DFT code", "known_error": "In our tests on over 100 crystals, our DFT code's and VASP's mean charges of an element differed by 0.01 e in the median, and by about 0.3 e at most, in perchlorates, where our DFT code's match a calculation with all the electrons."}, "notes": ["Sites are numbered by element in the order of the structure's list, and are given only where an element's atoms differ by 0.05 e or more.", "A Bader charge is not an oxidation state: in a salt it's usually smaller, and in an alloy it also counts how the atoms share the space.", "Our own script averages the atoms' charges, and gives any maximum of the density on a bond between two like atoms of a non-metal or metalloid to those atoms.", "The remaining notes are on the crystal's structure and ground state.", "In a crystal of molecules, the gap in r²SCAN+rVV10 was typically 35 to 45% narrower than by G₀W₀ in our tests."], "structure": {"cell": {"a": 12.199, "b": 7.221, "c": 9.414, "beta": 94.18}, "sites": [["C", "4c", 0.0188, 0, 0.2016], ["C", "4c", 0.0562, 0.3655, 0.3364], ["C", "4c", 0.115, 0.1198, 0.1652], ["C", "4c", 0.1201, 0.5338, 0.3922], ["C", "4c", 0.1999, 0.723, 0.8035], ["C", "4c", 0.2271, 0.0585, 0.2316], ["C", "4c", 0.2254, 0.3879, 0.2201], ["C", "4c", 0.2376, 0.4762, 0.3687], ["H", "4c", 0.0313, 0.3914, 0.689], ["H", "4c", 0.0241, 0.8712, 0.1404], ["H", "4c", 0.0379, 0.4351, 0.0759], ["H", "4c", 0.0478, 1.0132, 0.6182], ["H", "4c", 0.0584, 0.0675, 0.836], ["H", "4c", 0.0657, 0.2535, 0.414], ["H", "4c", 0.0983, 0.6583, 0.3302], ["H", "4c", 0.1074, 0.564, 0.5033], ["H", "4c", 0.1183, 0.1124, 0.0489], ["H", "4c", 0.1098, 0.639, 0.9591], ["H", "4c", 0.1238, 0.7294, 0.7344], ["H", "4c", 0.2045, 0.2154, 0.6907], ["H", "4c", 0.2224, 0.0508, 0.3472], ["H", "4c", 0.2308, 0.8489, 0.0919], ["H", "4c", 0.2379, 0.4946, 0.1399], ["H", "4c", 0.2347, 0.8716, 0.5522], ["O", "2a", 0, 0.5183, 0], ["O", "4c", 0.0181, 0.9562, 0.3481], ["O", "4c", 0.1752, 0.719, 0.9487], ["O", "4c", 0.1834, 0.1202, 0.6187], ["O", "4c", 0.2347, 0.3852, 0.8145], ["N", "4c", 0.1092, 0.3179, 0.2032]], "relaxed_in": "r²SCAN+rVV10", "starting_structure": "a measured one from the Crystallography Open Database"}, "values": {"mean_charges_e": {"C": 0.37, "H": 0.22, "O": -1.21, "N": -1.05}, "charges_of_unlike_sites_e": {"C1": 0.54, "C2": 0.28, "C3": 0.33, "C4": 0.0, "C5": 0.51, "C6": 0.53, "C7": 0.27, "C8": 0.54, "H1": 0.02, "H2": 0.02, "H3": 0.61, "H4": 0.62, "H5": 0.02, "H6": 0.06, "H7": 0.04, "H8": 0.02, "H9": 0.01, "H10": 0.64, "H11": 0.04, "H12": 0.63, "H13": 0.05, "H14": 0.64, "H15": 0.04, "H16": 0.04, "O1": -1.29, "O2": -1.18, "O3": -1.22, "O4": -1.2, "O5": -1.22}, "mean_basin_volumes_Å3": {"C": 6.7, "H": 4.6, "O": 15.4, "N": 9.9}}, "ground_state": {"method": "r²SCAN+rVV10", "program": "our DFT code", "energy_above_hull_meV_per_atom": 165, "magnetic_order": "none"}, "run_times": {"this_property": ["Our DFT code, r²SCAN+rVV10 single point with Bader charges (59 atoms, 90 k-points): 38 s on 16 vCPUs (Intel Xeon)."]}}